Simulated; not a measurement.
{"material": "amorphous In₉₃Zn₇ oxide", "family": "amorphous oxide semiconductors", "design": {"base": "In", "second": "Zn", "second_percent": 7, "third": null, "third_percent": 0, "fourth": null, "fourth_percent": 0}, "nominal_atomic_percent": {"In": 37.73, "O": 59.43, "Zn": 2.84}, "method": "One cell of this glass, which learned potentials quenched from the melt and DFT then relaxed. One cell's values scatter about the glass's. Springs kept the hot anions from pairing. So fast a quench leaves more disorder than a real glass has, and the composition may really crystallise or unmix. VASP then calculated the cells in r²SCAN+rVV10 at one k-point, without spin. A cell counts as relaxed if no force is over 0.15 eV/Å. A learned potential proposes how the ions follow a strain or a field, and directions in which it slides are pinned. That can leave one cell's modulus a fifth too high. The moduli are Voigt's averages, an upper bound. Neighbours are counted within 1.32 times the cation's usual distance to its three nearest anions, and their means are over the cations. The mean bond length averages each kind of bond's median. The formation energy is from the elements' crystals and molecules, whose runs had their own cutoff and k-meshes, with no correction. The electrons' responses are plain r²SCAN's. ε∞ is from our DFT code, by perturbation theory on a 3×3×3 mesh, with the cells as VASP had relaxed them. The ions' part of κ is VASP's, with Born charges from a finite field at one k-point. The spectrum is VASP's, of independent electrons on a 3×3×3 mesh, with the empty bands raised by HSE06's shift. Tauc's line is fitted where α is 30,000 to 200,000 per cm, and no gap is given where it ends well below the cells' lowest transitions. The index is at 633 nm, from our DFT code's ε∞, with that spectrum's dispersion.", "check_against_measurements": {"summary": "Against measurements on dense films and bulk glasses of oxides and oxynitrides, this method's mean error, and its root-mean-square error in a change, were: density 1% low and 5% (45 cases); Young's modulus 18% low and 21% (29 cases); index 1% high and 3% (34 cases); dielectric constant κ 3% low and 37% (76 cases); Tauc gap 13% low and 23% (31 cases, and 1 with no value). Over amorphous materials of all sorts, they were 1% high and 2% for 50 bond lengths, and 1% high and 13% for 53 coordination numbers. No formation energy or thermal conductivity was compared. Those cases had ε∞ from VASP's finite field at one k-point, so the index and κ with our DFT code's ε∞ haven't been compared with measurements.", "properties": {"density": {"bar": "met", "least_change_taken_as_resolved": "12%"}, "Young's modulus": {"bar": "missed, with an error in a change of 21% (23% among films), against a bar of 11% and 64% for predicting no change", "least_change_taken_as_resolved": "26%"}, "refractive index": {"bar": "missed, with an error in a change of 4.1% among films, against a bar of 3.5% and 19% for predicting no change", "least_change_taken_as_resolved": "7%"}, "dielectric constant κ": {"bar": "missed, with an error in a change of 37% (45% among films), against a bar of 15% and 90% for predicting no change", "least_change_taken_as_resolved": "57%"}, "mean bond length": {"bar": "missed, with an error in a change of 2.7% among films, against a bar of 2% and 22% for predicting no change", "least_change_taken_as_resolved": "4%"}, "mean coordination number": {"bar": "missed, with an error in a change of 13% (15% among films), against a bar of 10% and 69% for predicting no change", "least_change_taken_as_resolved": "17%"}}}, "atoms_in_the_cell": {"In": 38, "O": 60, "Zn": 3}, "density_g_per_cm3": 6.909, "youngs_modulus_gpa": 114.804, "mean_coordination": 5.561, "mean_bond_length_angstrom": 2.154, "formation_energy_ev_per_atom": -1.775, "static_dielectric_constant": 16.649, "refractive_index": 2.226, "bulk_modulus_gpa": 117.493, "shear_modulus_gpa": 42.929, "electronic_dielectric_constant": 4.6, "hse06_gap_between_levels_at_gamma_ev": 2.085, "failures": [], "structure_from_the_learned_potential": {"cubic_cell_side_angstrom": 11.002, "positions_angstrom": {"In": [[0.691, 7.792, 8.855], [3.874, 6.828, 8.382], [1.279, 3.072, 8.832], [2.967, 1.289, 4.388], [3.755, 4.048, 2.576], [9.97, 5.082, 7.575], [5.993, 6.659, 2.013], [2.728, 7.092, 3.053], [3.749, 1.233, 7.858], [0.64, 10.564, 6.265], [1.03, 4.336, 5.08], [0.999, 5.216, 0.291], [8.38, 0.273, 1.265], [2.878, 8.39, 0.244], [1.886, 7.403, 5.984], [9.494, 1.733, 4.396], [7.772, 6.62, 9.951], [0.421, 9.897, 2.995], [9.638, 4.668, 2.609], [0.556, 10.949, 10.072], [4.297, 9.555, 6.255], [4.156, 3.88, 6.261], [6.864, 4.204, 8.082], [9.382, 3.323, 10.291], [7.652, 9.214, 4.245], [6.017, 1.174, 4.107], [3.116, 1.315, 0.366], [5.567, 9.54, 9.73], [0.606, 2.009, 2.166], [8.985, 9.571, 9.076], [5.105, 6.702, 5.23], [6.707, 3.543, 1.265], [7.278, 4.142, 4.355], [9.578, 8.021, 1.001], [10.051, 7.299, 4.891], [6.728, 0.8, 6.991], [4.208, 4.098, 10.173], [5.2, 10.04, 1.829]], "O": [[10.395, 6.173, 1.375], [7.46, 7.606, 0.757], [1.043, 6.288, 4.409], [7.531, 2.013, 5.38], [4.364, 0.103, 3.401], [9.589, 10.052, 0.092], [1.067, 0.562, 4.114], [5.203, 5.243, 8.813], [6.087, 4.75, 5.966], [3.358, 5.835, 6.48], [1.151, 9.033, 10.409], [6.578, 10.685, 0.144], [2.759, 2.23, 2.288], [8.057, 0.378, 8.537], [8.612, 8.453, 5.916], [5.652, 3.04, 3.149], [2.282, 1.055, 9.336], [5.002, 2.313, 0.021], [10.623, 3.499, 1.03], [10.873, 4.66, 9.49], [10.628, 1.761, 9.409], [2.289, 3.51, 10.685], [10.037, 0.833, 6.143], [9.71, 7.599, 9.814], [9.54, 8.632, 3.095], [6.501, 7.57, 3.898], [4.544, 7.839, 10.05], [0.441, 3.695, 6.918], [9.93, 0.527, 2.669], [7.062, 10.689, 2.829], [3.263, 3.26, 8.044], [7.227, 8.492, 8.929], [1.589, 8.487, 2.054], [5.052, 4.903, 0.974], [4.683, 1.804, 5.846], [1.221, 0.442, 0.993], [3.918, 10.351, 0.179], [5.058, 10.625, 8.01], [7.938, 2.074, 0.285], [0.043, 6.818, 7.041], [7.612, 4.563, 10.38], [2.244, 5.374, 1.946], [5.393, 7.815, 6.961], [7.469, 5.179, 2.451], [6.238, 10.383, 5.495], [2.56, 8.39, 7.666], [2.128, 6.505, 9.92], [4.399, 8.086, 1.831], [0.543, 8.9, 5.039], [9.273, 5.307, 4.732], [2.706, 0.061, 6.32], [5.955, 2.266, 8.338], [8.768, 3.348, 8.045], [8.394, 2.895, 3.021], [8.044, 6.005, 7.872], [10.941, 3.219, 3.763], [2.857, 3.447, 4.667], [3.503, 8.195, 4.816], [10.886, 9.906, 8.185], [4.429, 5.795, 3.527]], "Zn": [[9.506, 1.566, 7.801], [7.339, 7.699, 7.109], [6.522, 1.406, 10.039]]}}, "structure_relaxed_by_dft": {"cubic_cell_side_angstrom": 10.987, "positions_angstrom": {"In": [[0.68, 7.76, 8.845], [3.863, 6.822, 8.373], [1.276, 3.067, 8.822], [2.961, 1.285, 4.373], [3.75, 4.04, 2.576], [9.944, 5.061, 7.539], [5.989, 6.653, 2.014], [2.722, 7.08, 3.047], [3.743, 1.236, 7.853], [0.646, 10.551, 6.262], [1.024, 4.331, 5.07], [0.997, 5.203, 0.289], [8.376, 0.28, 1.256], [2.879, 8.386, 0.25], [1.883, 7.4, 5.976], [9.478, 1.73, 4.39], [7.732, 6.616, 9.927], [0.417, 9.885, 2.998], [9.625, 4.668, 2.605], [0.555, 10.918, 10.06], [4.312, 9.561, 6.223], [4.142, 3.872, 6.247], [6.847, 4.201, 8.062], [9.366, 3.32, 10.268], [7.653, 9.207, 4.237], [6.017, 1.175, 4.094], [3.113, 1.313, 0.367], [5.558, 9.532, 9.711], [0.602, 2.009, 2.152], [8.968, 9.555, 9.052], [5.1, 6.692, 5.228], [6.706, 3.539, 1.263], [7.267, 4.131, 4.36], [9.572, 8.011, 0.993], [10.041, 7.288, 4.889], [6.72, 0.816, 6.984], [4.201, 4.103, 10.167], [5.204, 10.023, 1.828]], "O": [[10.4, 6.174, 1.39], [7.45, 7.604, 0.76], [1.039, 6.282, 4.392], [7.528, 2.029, 5.38], [4.359, 0.094, 3.397], [9.581, 10.04, 0.082], [1.056, 0.564, 4.124], [5.205, 5.253, 8.814], [6.069, 4.748, 5.966], [3.346, 5.829, 6.474], [1.143, 8.997, 10.403], [6.579, 10.666, 0.148], [2.754, 2.222, 2.288], [8.033, 0.378, 8.536], [8.612, 8.449, 5.911], [5.643, 3.037, 3.15], [2.276, 1.042, 9.321], [5.001, 2.311, 0.026], [10.606, 3.5, 1.021], [10.855, 4.66, 9.463], [10.615, 1.753, 9.403], [2.284, 3.489, 10.683], [10.002, 0.805, 6.131], [9.689, 7.576, 9.798], [9.526, 8.614, 3.092], [6.483, 7.575, 3.898], [4.541, 7.828, 10.04], [0.437, 3.663, 6.903], [9.916, 0.52, 2.67], [7.064, 10.684, 2.829], [3.255, 3.267, 8.039], [7.211, 8.481, 8.91], [1.597, 8.493, 2.06], [5.05, 4.902, 0.979], [4.684, 1.8, 5.838], [1.22, 0.431, 0.993], [3.917, 10.34, 0.176], [5.057, 10.616, 7.992], [7.932, 2.071, 0.272], [0.037, 6.794, 7.02], [7.602, 4.563, 10.372], [2.245, 5.366, 1.938], [5.375, 7.814, 6.958], [7.466, 5.183, 2.464], [6.248, 10.377, 5.485], [2.536, 8.379, 7.67], [2.136, 6.47, 9.895], [4.396, 8.075, 1.832], [0.543, 8.889, 5.033], [9.266, 5.288, 4.76], [2.706, 0.068, 6.313], [5.934, 2.275, 8.325], [8.746, 3.334, 8.034], [8.376, 2.882, 2.997], [8.028, 5.994, 7.851], [10.919, 3.216, 3.752], [2.849, 3.441, 4.655], [3.498, 8.19, 4.81], [10.868, 9.887, 8.172], [4.425, 5.781, 3.529]], "Zn": [[9.5, 1.56, 7.788], [7.323, 7.685, 7.085], [6.521, 1.396, 10.014]]}}, "run_times": ["melt and quench on the learned potential PET-MAD-S 1.6, 4 runs (99 to 101 atoms): 9,926 to 15,269 s each on 4 vCPUs (AMD EPYC).", "melt and quench on the learned potential PET-MAD-S 1.6 (101 atoms): 4,643 s on 16 vCPUs (AMD EPYC).", "r²SCAN response to a field in our DFT code, 4 runs (101 atoms): 33 to 49 s each on one H100."]}